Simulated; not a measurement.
{"series": "Responses to fields and strains: AlN with 8 Ca on cation sites and 8 X on cation sites, in a cell of 48 formula units, stress-free", "what_changes": "the element X", "about": "These values are gathered from the members' own records, and the series may have further members that aren't given here. A pair of members is compared in the methods that have both. The methods disagree on it if two put it in opposite orders, each by more than any stated margin, and it's otherwise too close to tell if one is within that margin. Signs are counted likewise. A percentage is null where the mean size is within the margin. Agreement between methods doesn't show that they're right.", "quantities": [{"quantity": "the wurtzite phase's static permittivity along c", "methods_and_checks": ["DFT, for one domain at 0 K, from structures that the learned potential PET-MAD proposed. Each functional has its own relaxations. Against measurements, the static permittivity of stress-free cells in r²SCAN+rVV10 had errors of −35 to +15% (9 values) in AlN and its alloys."], "members": [{"member": "Ti", "r²SCAN+rVV10": 12.68, "r²SCAN": 12.95, "PBEsol": 13.55, "LDA": 13.16, "HSE06": 13.23}, {"member": "Zr", "r²SCAN+rVV10": 13.37, "r²SCAN": 13.72, "PBEsol": 14.15, "LDA": 13.76, "HSE06": 14.18}, {"member": "Hf", "r²SCAN+rVV10": 12.53, "r²SCAN": 12.86, "PBEsol": 13.26, "LDA": 12.88, "HSE06": 13.32}, {"member": "Si", "r²SCAN+rVV10": 10.88, "r²SCAN": 11.27, "PBEsol": 11.51, "LDA": 11.08, "HSE06": 11.45}, {"member": "Ge", "r²SCAN+rVV10": 10.47, "r²SCAN": 10.57, "PBEsol": 11.21, "LDA": 10.88, "HSE06": 10.43}, {"member": "Sn", "r²SCAN+rVV10": 11.15, "r²SCAN": 11.24, "PBEsol": 11.97, "LDA": 11.6, "HSE06": 11.01}], "agreement": {"margin": 0.05, "all methods": {"on_each_member's_sign": {"agree": 6, "disagree": 0}, "on_each_pair's_order": {"agree": 13, "disagree": 2}}, "r²SCAN against r²SCAN+rVV10": {"on_each_member's_sign": {"agree": 6, "disagree": 0}, "on_each_pair's_order": {"agree": 14, "disagree": 0, "too_close_to_tell": 1}, "mean_difference": 0.255, "mean_absolute_difference_as_percent_of_the_mean_size": 2.2, "mean_absolute_difference_in_changes_between_members_as_percent_of_their_mean_size": 10.9}, "PBEsol against r²SCAN+rVV10": {"on_each_member's_sign": {"agree": 6, "disagree": 0}, "on_each_pair's_order": {"agree": 15, "disagree": 0}, "mean_difference": 0.762, "mean_absolute_difference_as_percent_of_the_mean_size": 6.4, "mean_absolute_difference_in_changes_between_members_as_percent_of_their_mean_size": 7.1}, "LDA against r²SCAN+rVV10": {"on_each_member's_sign": {"agree": 6, "disagree": 0}, "on_each_pair's_order": {"agree": 15, "disagree": 0}, "mean_difference": 0.38, "mean_absolute_difference_as_percent_of_the_mean_size": 3.2, "mean_absolute_difference_in_changes_between_members_as_percent_of_their_mean_size": 8.1}, "HSE06 against r²SCAN+rVV10": {"on_each_member's_sign": {"agree": 6, "disagree": 0}, "on_each_pair's_order": {"agree": 13, "disagree": 2}, "mean_difference": 0.423, "mean_absolute_difference_as_percent_of_the_mean_size": 4.1, "mean_absolute_difference_in_changes_between_members_as_percent_of_their_mean_size": 34.1}}}, {"quantity": "the wurtzite phase's e33, in C/m²", "methods_and_checks": ["DFT, for one domain at 0 K, from structures that the learned potential PET-MAD proposed. Each functional has its own relaxations. Against measurements, the constants e of stress-free cells in r²SCAN+rVV10 had errors of −13 to +24% (14 values) in AlN and its alloys."], "members": [{"member": "Ti", "r²SCAN+rVV10": 1.49, "r²SCAN": 1.37, "PBEsol": 1.61, "LDA": 1.74, "HSE06": 1.3}, {"member": "Zr", "r²SCAN+rVV10": 1.8, "r²SCAN": 1.67, "PBEsol": 1.93, "LDA": 2.08, "HSE06": 1.62}, {"member": "Hf", "r²SCAN+rVV10": 1.74, "r²SCAN": 1.61, "PBEsol": 1.85, "LDA": 1.99, "HSE06": 1.58}, {"member": "Si", "r²SCAN+rVV10": 1.04, "r²SCAN": 0.85, "PBEsol": 1.19, "LDA": 1.32, "HSE06": 0.79}, {"member": "Ge", "r²SCAN+rVV10": 1.16, "r²SCAN": 1.09, "PBEsol": 1.24, "LDA": 1.33, "HSE06": 1.11}, {"member": "Sn", "r²SCAN+rVV10": 1.39, "r²SCAN": 1.33, "PBEsol": 1.43, "LDA": 1.52, "HSE06": 1.35}], "agreement": {"margin": 0.015, "all methods": {"on_each_member's_sign": {"agree": 6, "disagree": 0}, "on_each_pair's_order": {"agree": 13, "disagree": 1, "too_close_to_tell": 1}}, "r²SCAN against r²SCAN+rVV10": {"on_each_member's_sign": {"agree": 6, "disagree": 0}, "on_each_pair's_order": {"agree": 15, "disagree": 0}, "mean_difference": -0.117, "mean_absolute_difference_as_percent_of_the_mean_size": 8.1, "mean_absolute_difference_in_changes_between_members_as_percent_of_their_mean_size": 14.9}, "PBEsol against r²SCAN+rVV10": {"on_each_member's_sign": {"agree": 6, "disagree": 0}, "on_each_pair's_order": {"agree": 15, "disagree": 0}, "mean_difference": 0.105, "mean_absolute_difference_as_percent_of_the_mean_size": 7.3, "mean_absolute_difference_in_changes_between_members_as_percent_of_their_mean_size": 12.6}, "LDA against r²SCAN+rVV10": {"on_each_member's_sign": {"agree": 6, "disagree": 0}, "on_each_pair's_order": {"agree": 14, "disagree": 0, "too_close_to_tell": 1}, "mean_difference": 0.227, "mean_absolute_difference_as_percent_of_the_mean_size": 15.8, "mean_absolute_difference_in_changes_between_members_as_percent_of_their_mean_size": 19.1}, "HSE06 against r²SCAN+rVV10": {"on_each_member's_sign": {"agree": 6, "disagree": 0}, "on_each_pair's_order": {"agree": 14, "disagree": 1}, "mean_difference": -0.145, "mean_absolute_difference_as_percent_of_the_mean_size": 10.1, "mean_absolute_difference_in_changes_between_members_as_percent_of_their_mean_size": 26.4}}}, {"quantity": "the wurtzite phase's d33 with its plane clamped, in pm/V", "methods_and_checks": ["DFT, for one domain at 0 K, from structures that the learned potential PET-MAD proposed. Each functional has its own relaxations. Against measurements, the constants d of stress-free cells in r²SCAN+rVV10 had errors of −22 to +28% (9 values) in AlN and its alloys."], "members": [{"member": "Ti", "r²SCAN+rVV10": 6.12, "r²SCAN": 5.66, "PBEsol": 7.28, "LDA": 7.58, "HSE06": 5.42}, {"member": "Zr", "r²SCAN+rVV10": 8.17, "r²SCAN": 7.58, "PBEsol": 9.6, "LDA": 10.04, "HSE06": 7.51}, {"member": "Hf", "r²SCAN+rVV10": 7.77, "r²SCAN": 7.18, "PBEsol": 9.03, "LDA": 9.39, "HSE06": 7.22}, {"member": "Si", "r²SCAN+rVV10": 3.51, "r²SCAN": 2.93, "PBEsol": 4.3, "LDA": 4.54, "HSE06": 2.77}, {"member": "Ge", "r²SCAN+rVV10": 3.94, "r²SCAN": 3.72, "PBEsol": 4.55, "LDA": 4.65, "HSE06": 3.81}, {"member": "Sn", "r²SCAN+rVV10": 5.24, "r²SCAN": 5.02, "PBEsol": 5.78, "LDA": 5.83, "HSE06": 5.08}], "agreement": {"margin": 0.05, "all methods": {"on_each_member's_sign": {"agree": 6, "disagree": 0}, "on_each_pair's_order": {"agree": 15, "disagree": 0}}, "r²SCAN against r²SCAN+rVV10": {"on_each_member's_sign": {"agree": 6, "disagree": 0}, "on_each_pair's_order": {"agree": 15, "disagree": 0}, "mean_difference": -0.443, "mean_absolute_difference_as_percent_of_the_mean_size": 7.7, "mean_absolute_difference_in_changes_between_members_as_percent_of_their_mean_size": 8.6}, "PBEsol against r²SCAN+rVV10": {"on_each_member's_sign": {"agree": 6, "disagree": 0}, "on_each_pair's_order": {"agree": 15, "disagree": 0}, "mean_difference": 0.965, "mean_absolute_difference_as_percent_of_the_mean_size": 16.7, "mean_absolute_difference_in_changes_between_members_as_percent_of_their_mean_size": 19.0}, "LDA against r²SCAN+rVV10": {"on_each_member's_sign": {"agree": 6, "disagree": 0}, "on_each_pair's_order": {"agree": 15, "disagree": 0}, "mean_difference": 1.21, "mean_absolute_difference_as_percent_of_the_mean_size": 20.9, "mean_absolute_difference_in_changes_between_members_as_percent_of_their_mean_size": 26.8}, "HSE06 against r²SCAN+rVV10": {"on_each_member's_sign": {"agree": 6, "disagree": 0}, "on_each_pair's_order": {"agree": 15, "disagree": 0}, "mean_difference": -0.49, "mean_absolute_difference_as_percent_of_the_mean_size": 8.5, "mean_absolute_difference_in_changes_between_members_as_percent_of_their_mean_size": 13.4}}}, {"quantity": "the wurtzite phase's thickness coupling kt², in %", "methods_and_checks": ["DFT, for one domain at 0 K, from structures that the learned potential PET-MAD proposed. Each functional has its own relaxations. Against measurements, the coupling of stress-free cells in r²SCAN+rVV10 had errors of −4 to +94% (7 values) in AlN and its alloys."], "members": [{"member": "Ti", "r²SCAN+rVV10": 7.5, "r²SCAN": 6.3, "PBEsol": 8.9, "LDA": 10.2, "HSE06": 5.7}, {"member": "Zr", "r²SCAN+rVV10": 11.0, "r²SCAN": 9.4, "PBEsol": 12.9, "LDA": 14.6, "HSE06": 8.8}, {"member": "Hf", "r²SCAN+rVV10": 10.9, "r²SCAN": 9.2, "PBEsol": 12.5, "LDA": 14.1, "HSE06": 8.8}, {"member": "Si", "r²SCAN+rVV10": 3.7, "r²SCAN": 2.4, "PBEsol": 4.8, "LDA": 5.8, "HSE06": 2.1}, {"member": "Ge", "r²SCAN+rVV10": 4.7, "r²SCAN": 4.1, "PBEsol": 5.4, "LDA": 6.0, "HSE06": 4.4}, {"member": "Sn", "r²SCAN+rVV10": 6.9, "r²SCAN": 6.3, "PBEsol": 7.2, "LDA": 7.9, "HSE06": 6.6}], "agreement": {"margin": 0.15, "all methods": {"on_each_member's_sign": {"agree": 6, "disagree": 0}, "on_each_pair's_order": {"agree": 13, "disagree": 1, "too_close_to_tell": 1}}, "r²SCAN against r²SCAN+rVV10": {"on_each_member's_sign": {"agree": 6, "disagree": 0}, "on_each_pair's_order": {"agree": 13, "disagree": 0, "too_close_to_tell": 2}, "mean_difference": -1.17, "mean_absolute_difference_as_percent_of_the_mean_size": 15.7, "mean_absolute_difference_in_changes_between_members_as_percent_of_their_mean_size": 15.4}, "PBEsol against r²SCAN+rVV10": {"on_each_member's_sign": {"agree": 6, "disagree": 0}, "on_each_pair's_order": {"agree": 14, "disagree": 0, "too_close_to_tell": 1}, "mean_difference": 1.17, "mean_absolute_difference_as_percent_of_the_mean_size": 15.7, "mean_absolute_difference_in_changes_between_members_as_percent_of_their_mean_size": 19.7}, "LDA against r²SCAN+rVV10": {"on_each_member's_sign": {"agree": 6, "disagree": 0}, "on_each_pair's_order": {"agree": 14, "disagree": 0, "too_close_to_tell": 1}, "mean_difference": 2.32, "mean_absolute_difference_as_percent_of_the_mean_size": 31.1, "mean_absolute_difference_in_changes_between_members_as_percent_of_their_mean_size": 34.6}, "HSE06 against r²SCAN+rVV10": {"on_each_member's_sign": {"agree": 6, "disagree": 0}, "on_each_pair's_order": {"agree": 13, "disagree": 1, "too_close_to_tell": 1}, "mean_difference": -1.38, "mean_absolute_difference_as_percent_of_the_mean_size": 18.6, "mean_absolute_difference_in_changes_between_members_as_percent_of_their_mean_size": 27.1}}}, {"quantity": "the wurtzite phase's C33, in GPa", "methods_and_checks": ["DFT, for one domain at 0 K, from structures that the learned potential PET-MAD proposed. Each functional has its own relaxations. Against measurements, the stiffness of stress-free cells in r²SCAN+rVV10 had errors of −16 to +14% (19 values) in AlN and its alloys."], "members": [{"member": "Ti", "r²SCAN+rVV10": 243.0, "r²SCAN": 242.0, "PBEsol": 222.0, "LDA": 230.0, "HSE06": 240.0}, {"member": "Zr", "r²SCAN+rVV10": 220.0, "r²SCAN": 220.0, "PBEsol": 201.0, "LDA": 207.0, "HSE06": 216.0}, {"member": "Hf", "r²SCAN+rVV10": 224.0, "r²SCAN": 224.0, "PBEsol": 205.0, "LDA": 212.0, "HSE06": 219.0}, {"member": "Si", "r²SCAN+rVV10": 297.0, "r²SCAN": 289.0, "PBEsol": 276.0, "LDA": 292.0, "HSE06": 285.0}, {"member": "Ge", "r²SCAN+rVV10": 294.0, "r²SCAN": 292.0, "PBEsol": 272.0, "LDA": 286.0, "HSE06": 292.0}, {"member": "Sn", "r²SCAN+rVV10": 266.0, "r²SCAN": 264.0, "PBEsol": 248.0, "LDA": 260.0, "HSE06": 266.0}], "agreement": {"margin": 1.5, "all methods": {"on_each_member's_sign": {"agree": 6, "disagree": 0}, "on_each_pair's_order": {"agree": 14, "disagree": 1}}, "r²SCAN against r²SCAN+rVV10": {"on_each_member's_sign": {"agree": 6, "disagree": 0}, "on_each_pair's_order": {"agree": 14, "disagree": 1}, "mean_difference": -2.17, "mean_absolute_difference_as_percent_of_the_mean_size": 0.8, "mean_absolute_difference_in_changes_between_members_as_percent_of_their_mean_size": 7.6}, "PBEsol against r²SCAN+rVV10": {"on_each_member's_sign": {"agree": 6, "disagree": 0}, "on_each_pair's_order": {"agree": 15, "disagree": 0}, "mean_difference": -20.0, "mean_absolute_difference_as_percent_of_the_mean_size": 7.8, "mean_absolute_difference_in_changes_between_members_as_percent_of_their_mean_size": 4.5}, "LDA against r²SCAN+rVV10": {"on_each_member's_sign": {"agree": 6, "disagree": 0}, "on_each_pair's_order": {"agree": 15, "disagree": 0}, "mean_difference": -9.5, "mean_absolute_difference_as_percent_of_the_mean_size": 3.7, "mean_absolute_difference_in_changes_between_members_as_percent_of_their_mean_size": 10.5}, "HSE06 against r²SCAN+rVV10": {"on_each_member's_sign": {"agree": 6, "disagree": 0}, "on_each_pair's_order": {"agree": 14, "disagree": 1}, "mean_difference": -4.33, "mean_absolute_difference_as_percent_of_the_mean_size": 1.7, "mean_absolute_difference_in_changes_between_members_as_percent_of_their_mean_size": 11.3}}}]}